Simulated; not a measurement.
{"formula": "Tl6SCl4", "space_group": "P4/mnc", "property": "lattice thermal conductivity", "of": {"temperature_K": 300}, "method": {"name": "the phonons' Boltzmann equation with three-phonon, four-phonon and isotope scattering, and wave-like tunnelling between branches, on forces from r²SCAN+rVV10", "program": "The DFT code, phono3py 4.13 and FourPhonon 1.3, with our own scripts for the force constants", "known_error": "In our tests near 300 K, some in PBEsol, crystals that were too anharmonic for this method or had imaginary modes came out at 0.3 to 4 times the measured value."}, "notes": ["The crystal is taken as perfectly ordered, and any mixing of its elements on one kind of site, as in a solid solution, would usually lower the conductivity, and greatly if their masses differ widely.", "An element's sites are numbered in the order in which the structure lists them.", "Wavevectors q are in the reciprocal axes of the conventional cell.", "The vibrations are calculated without spin–orbit coupling, which can shift them with such heavy atoms.", "The remaining notes are on the crystal's structure and ground state.", "Without spin–orbit coupling, the gap in r²SCAN+rVV10 of a halide of Tl or Pb is typically about 10% too narrow.", "With spin–orbit coupling a gap in r²SCAN+rVV10 is usually too narrow, so it needn't be nearer the real one than the gap without."], "caution": "Some of these results are doubtful; see the notes after them.", "values": {"conductivity_W_per_m_K": null}, "structure": {"cell": {"a": 8.311, "c": 9.167}, "sites": [["Tl", "4e", 0, 0, 0.3069], ["Tl", "8h", 0.1223, 0.328, 0], ["S", "2a", 0, 0, 0], ["Cl", "8g", 0.1635, 0.6635, 0.25]], "relaxed_in": "r²SCAN+rVV10", "starting_structure": "a calculated one from the Materials Project"}, "ground_state": {"method": "r²SCAN+rVV10", "program": "dft", "energy_above_hull_meV_per_atom": 0, "magnetic_order": "none"}, "notes_on_the_results": {"notes": ["The conductivity isn't settled, since in displacements as large as thermal motion's at 300 K the cubic forces are 30.5% of the harmonic ones, and we trust force constants of the lattice at rest only up to 30%. The fitted force constants give no imaginary phonon.", "Its phonons' widths are on average 14.9% of their frequencies, where we trust this perturbation theory only up to 8%. The solution itself came to 0.34 W/(m K), as a mean over directions. That and the figures below may be far off, and count as no values. In our tests, crystals that were too anharmonic mostly came out at 0.4 to 0.9 times their measured conductivities, but CuI at 4 times. The force constants were fitted to the forces in 62 randomly displaced supercells, with Born charges found by perturbation theory with r²SCAN.", "By direction, the solution came to 0.32 W/(m K) in the plane of a and b, and 0.39 along c.", "The heat capacity is 1.41 MJ/(m³ K). In displacements as large as classical thermal motion's, the cubic forces are 30% of the harmonic ones. The strongest bonds set that figure, which says little of a loosely held atom. Over all the modes, most of which carry little heat, the phonons' widths are on average 14.9% of their frequencies. Four-phonon collisions make 29% of the scattering of those that carry the heat.", "Half of the heat is carried by phonons below 33 cm⁻¹, and nine tenths below 224, in a spectrum that reaches 246 and whose widest gap runs from 157 to 184. Half is carried by free paths of over 1.4 nm, in modes that hold 4.0% of the heat capacity. Half is carried by phonons that are faster than 1.0 km/s, and half by those that live longer than 2.0 ps. These medians follow whichever modes still carry the heat, so more scattering can raise them.", "By frequency, in steps of 25 cm⁻¹ from zero, the shares of the heat are 46, 16, 6, 3, 4, 2, 0, 3, 10 and 9%. By branch, counted from the lowest at each wavevector, the first 6 carry 14, 12, 12, 4, 4 and 0%, and the other 60 together 53%.", "These are the 8 modes with the largest shares of the heat on this mesh of 343 wavevectors, each with its number of equivalent wavevectors, its frequency, speed and lifetime, and their joint share: branch 3 at q = (1/7, 0, 0), ×4, 12 cm⁻¹, 2.0 km/s, 14 ps, 4.6%; branch 2 at q = (1/7, 0, 0), ×4, 8 cm⁻¹, 1.3 km/s, 19 ps, 2.9%; branch 2 at q = (1/7, 0, 1/7), ×8, 9 cm⁻¹, 1.2 km/s, 15 ps, 2.9%; branch 3 at q = (0, 0, 1/7), ×2, 13 cm⁻¹, 2.5 km/s, 9.6 ps, 2.2%; branch 1 at q = (1/7, 0, 1/7), ×8, 9 cm⁻¹, 1.2 km/s, 10 ps, 2.1%; branch 4 at q = (1/7, 1/7, 0), ×4, 18 cm⁻¹, 2.0 km/s, 6.8 ps, 1.9%; branch 5 at q = (1/7, 1/7, 1/7), ×8, 21 cm⁻¹, 1.7 km/s, 4.0 ps, 1.5%; branch 1 at q = (1/7, 0, 0), ×4, 6 cm⁻¹, 1.0 km/s, 14 ps, 1.3%. The modes nearest Γ also stand for the longer waves that the mesh misses, so their shares, and those of the lowest frequencies, depend on the mesh. The four-phonon rates are sampled at random, so the lifetime and share of a mode that is scattered mostly that way can be far off.", "It would be 24% higher without four-phonon scattering, the same with one isotope of each element, and the same by relaxation times, which treat every collision as resisting the flow. Tunnelling between modes gives 50% of it, or 0.17 W/(m K), which is left out of the shares of the heat above. Our own correction for the longest sound waves, which phono3py's mesh samples poorly, gives 5% of the conductivity. In grains of 100 nm, whose walls scatter every phonon, it is 0.33 W/(m K), or 97% as much. That includes 0.17 W/(m K) of tunnelling, which was calculated again with the walls' scattering added to the modes' widths. Of the heat in those grains, tunnelling aside, half is carried below 37 cm⁻¹ and nine tenths below 225, and the lowest three branches carry 35%. With tunnelling, the conductivity within such a grain is 0.31 W/(m K) along a, 0.31 along b and 0.38 along c. Tunnelling isn't calculated again for the mean values without four-phonon scattering and with one isotope of each element, but is held at 0.17 W/(m K).", "By the fitted force constants, the lowest optical mode at Γ is 16 cm⁻¹, with 90% of its kinetic energy on Tl (66% on Tl1 and 24% on Tl2); and the lowest mode of the waves that double the cell, at M, is 11 cm⁻¹, with 86% of its kinetic energy on Tl (61% on Tl1 and 26% on Tl2) and 14% on Cl. Under 40 cm⁻¹ the fit can be off by tens of cm⁻¹, and can hide a weak instability. A mode can be low because its atoms are heavy, so these shares needn't show which atom is held most loosely.", "At 300 K its phonons are strongly damped. Heat then also shifts their frequencies, which is left out, and can change the value by a third or more.", "A separate calculation of its harmonic spectrum, by frozen waves, found no imaginary mode at its own wavevectors."]}, "run_times": {"this_property": ["Drawing of randomly displaced supercells: 1 s on 4 vCPUs (AMD EPYC).", "r²SCAN+rVV10 single point, 66 runs: from 12 s (88 atoms, 2 k-points) to 57 s (110 atoms, 2×2×2 k-mesh) on 16 vCPUs (AMD EPYC), summing to 26 min.", "r²SCAN DFPT permittivity and Born charges with their ground state (22 atoms, 36 k-points, 5×5×5 k-mesh for the density and further k-points of its own for the field's response): 1.8 min on 16 vCPUs (AMD EPYC).", "phono3py and FourPhonon, phonon Boltzmann transport with three-phonon scattering and randomly sampled four-phonon processes, after a fit of force constants to given forces (22 atoms, 343 three-phonon q-points): 4.2 min on 16 vCPUs (AMD EPYC).", "Together these used 8.4 vCPU-hours."]}}